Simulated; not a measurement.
{"material": "amorphous SiTiO₄ on InGaP₂", "family": "amorphous insulators on silicon, germanium and other cubic channels", "design": {"channel": "InGaP2", "host": "Si", "guest": "Ti", "share": 0.5, "nitrogen": 0}, "what": "one cell of amorphous SiTiO₄", "formula": "Ti18O72Si18", "method": "Quenched from the melt with the learned potential PET-MAD, which also gave the vibrations, and relaxed with its cell in r²SCAN (our DFT code). The gap with vibrations is from one snapshot, so its difference from the gap at rest is noisy. A gap is at Γ. It passes over one filled level for every 20 anions, and up to as many empty ones that are spread over fewer than ten atoms. The optical permittivity is from r²SCAN in VASP.", "check_against_measurements": {"summary": "This method failed its check, against internal photoemission from one group on 12 channels and photoemission from seven groups on silicon. Between channels, a change in the insulator's conduction edge over the channel's valence edge was 0.68 eV off (root mean square), where 0.5 was allowed and predicting no change gives 0.70. A change of insulator was 0.69 eV off for electrons, against 0.64, and 0.87 for holes, against 0.92. Without silica, both were about twice as far off as predicting no change. Against internal photoemission, the conduction edges of insulators other than silica lay 0.5 eV too low on silicon, on average, and 0.5 eV too high on germanium. Barriers for holes were 0.7 eV too high on average, and Al₂O₃'s and HfO₂'s on silicon 0.9 to 2.3 eV too high. Nine of the alloy channels weren't compared, SiGe among them. The channel's gap, which the barrier for electrons subtracts, is unchecked, as are the density, the permittivity and the bonds.", "properties": {}}, "caveats": ["By our own rule, a cell is partly crystallised if its cations' strongest Bragg peak is over half a perfect crystal's. Glassy ones have 0.15 to 0.4 of it, and some lie between.", "The hybrid's gaps of these glasses can miss those of real films by about 2 eV either way. Silica's is 9.9 eV against a measured 8.9 (Afanas'ev and Stesmans, 2000)."], "quench_ps": 13.8, "partly_crystallised": false, "density_g_cm3": 2.361, "optical_permittivity_zz": 2.823, "gap_ev": {"r2scan": 3.884, "hse06": 4.99, "dielectric_dependent_pbe0": 6.995, "dielectric_dependent_pbe0_with_vibrations": 6.687}, "cations": {"Si": {"anions_around": 4.0, "median_bond_angstrom": 1.621}, "Ti": {"anions_around": 4.722, "median_bond_angstrom": 1.834}}, "largest_force_left_ev_angstrom": 0.03, "structure_from_learned_potential": {"lattice_angstrom": [[12.058, 0.0, 0.0], [0.0, 12.058, 0.0], [0.0, 0.0, 12.058]], "sites_fractional": [["O", 0.8569, 0.4936, 0.7084], ["O", 0.0804, 0.1945, 0.5534], ["Si", 0.9513, 0.2472, 0.2869], ["O", 0.1027, 0.9192, 0.2171], ["O", 0.4046, 0.2792, 0.1833], ["O", 0.0781, 0.5429, 0.1419], ["O", 0.4581, 0.0131, 0.7629], ["O", 0.9918, 0.7462, 0.2984], ["O", 0.6476, 0.4988, 0.0265], ["Ti", 0.0967, 0.9438, 0.7893], ["O", 0.9678, 0.0243, 0.8106], ["Ti", 0.9848, 0.8843, 0.3389], ["O", 0.8712, 0.5898, 0.0556], ["O", 0.2326, 0.0662, 0.1264], ["O", 0.4706, 0.2232, 0.8023], ["O", 0.149, 0.6577, 0.6197], ["O", 0.7123, 0.6358, 0.4273], ["O", 0.1189, 0.5441, 0.3832], ["Ti", 0.7622, 0.9578, 0.306], ["O", 0.5292, 0.5678, 0.5164], ["O", 0.127, 0.9952, 0.6462], ["O", 0.4056, 0.6579, 0.0661], ["Ti", 0.2578, 0.0929, 0.9863], ["Si", 0.3596, 0.3378, 0.0706], ["Ti", 0.3193, 0.0003, 0.7055], ["Si", 0.7061, 0.1647, 0.9798], ["O", 0.2204, 0.8349, 0.0482], ["O", 0.9176, 0.2055, 0.4092], ["Ti", 0.4405, 0.3692, 0.7781], ["O", 0.4067, 0.0785, 0.9611], ["Ti", 0.7369, 0.6163, 0.9961], ["Ti", 0.2927, 0.7175, 0.9823], ["Ti", 0.1827, 0.3155, 0.8779], ["Si", 0.7128, 0.1953, 0.226], ["Si", 0.1932, 0.2298, 0.6179], ["O", 0.257, 0.3992, 0.3157], ["O", 0.0517, 0.9631, 0.0017], ["O", 0.0149, 0.7627, 0.0863], ["O", 0.2834, 0.251, 0.9973], ["Si", 0.5003, 0.3394, 0.2628], ["O", 0.2535, 0.1485, 0.3412], ["O", 0.6686, 0.737, 0.054], ["Ti", 0.9607, 0.6413, 0.1626], ["Si", 0.0503, 0.9814, 0.5368], ["O", 0.7096, 0.1008, 0.3215], ["O", 0.9028, 0.7066, 0.715], ["O", 0.0137, 0.3648, 0.294], ["Si", 0.4934, 0.1023, 0.8584], ["Si", 0.1607, 0.5001, 0.0457], ["O", 0.3185, 0.5272, 0.4786], ["Si", 0.9473, 0.1806, 0.5371], ["O", 0.6208, 0.0934, 0.902], ["O", 0.494, 0.4696, 0.2315], ["Si", 0.097, 0.8677, 0.0903], ["O", 0.5654, 0.4364, 0.8308], ["O", 0.9141, 0.5554, 0.3039], ["O", 0.2864, 0.1347, 0.6438], ["O", 0.0985, 0.8061, 0.7523], ["Ti", 0.8444, 0.6873, 0.3812], ["Ti", 0.2648, 0.7308, 0.6944], ["O", 0.837, 0.2493, 0.2165], ["O", 0.1107, 0.1692, 0.93], ["O", 0.1951, 0.6072, 0.9736], ["O", 0.256, 0.3074, 0.5287], ["O", 0.0899, 0.0036, 0.4072], ["O", 0.4722, 0.3665, 0.0044], ["Ti", 0.8495, 0.4061, 0.5882], ["Si", 0.2503, 0.5257, 0.3642], ["O", 0.6789, 0.2947, 0.9585], ["O", 0.1033, 0.4117, 0.9594], ["O", 0.2764, 0.4418, 0.0909], ["O", 0.1511, 0.2862, 0.7324], ["O", 0.8951, 0.9716, 0.2447], ["Ti", 0.1529, 0.0709, 0.2632], ["O", 0.3737, 0.6351, 0.656], ["Si", 0.8038, 0.6182, 0.7286], ["Si", 0.5949, 0.3991, 0.9571], ["O", 0.428, 0.4215, 0.64], ["Si", 0.4114, 0.5376, 0.5727], ["O", 0.311, 0.6141, 0.2823], ["Si", 0.6611, 0.5699, 0.5318], ["O", 0.3113, 0.7478, 0.8394], ["O", 0.8373, 0.1394, 0.96], ["O", 0.7, 0.6332, 0.6438], ["O", 0.3059, 0.3961, 0.8422], ["Ti", 0.4422, 0.6098, 0.2036], ["O", 0.3093, 0.8667, 0.6384], ["O", 0.8317, 0.8536, 0.4012], ["Ti", 0.3078, 0.2822, 0.3908], ["O", 0.9331, 0.0475, 0.5553], ["O", 0.6639, 0.8858, 0.2214], ["O", 0.9297, 0.6576, 0.5034], ["O", 0.8722, 0.2571, 0.6163], ["O", 0.235, 0.9997, 0.841], ["O", 0.6824, 0.136, 0.1089], ["O", 0.6242, 0.294, 0.2446], ["Si", 0.0034, 0.477, 0.3685], ["O", 0.4576, 0.3055, 0.3858], ["O", 0.0222, 0.8512, 0.5184], ["Si", 0.6685, 0.7553, 0.1875], ["O", 0.5575, 0.6983, 0.2401], ["O", 0.0412, 0.1629, 0.2298], ["O", 0.7879, 0.7072, 0.2286], ["Ti", 0.9791, 0.087, 0.942], ["O", 0.956, 0.436, 0.4882], ["O", 0.7527, 0.6294, 0.8511], ["Ti", 0.0137, 0.7216, 0.6116], ["O", 0.715, 0.4445, 0.5339]]}, "structure_after_r2scan": {"lattice_angstrom": [[11.666, 0.213, -0.101], [0.213, 12.381, 0.094], [-0.101, 0.094, 12.273]], "sites_fractional": [["O", 0.8599, 0.4927, 0.7022], ["O", 0.0827, 0.1976, 0.5564], ["Si", 0.9555, 0.2499, 0.286], ["O", 0.115, 0.915, 0.2231], ["O", 0.4016, 0.2791, 0.188], ["O", 0.0664, 0.5434, 0.1406], ["O", 0.4742, 0.0172, 0.7702], ["O", 0.9966, 0.7451, 0.302], ["O", 0.6436, 0.5036, 0.0273], ["Ti", 0.1017, 0.9457, 0.7742], ["O", 0.9717, 0.0187, 0.8158], ["Ti", 0.989, 0.8814, 0.3339], ["O", 0.8649, 0.602, 0.0506], ["O", 0.2408, 0.0668, 0.129], ["O", 0.4623, 0.2276, 0.803], ["O", 0.151, 0.6638, 0.6195], ["O", 0.7055, 0.6488, 0.4224], ["O", 0.1153, 0.542, 0.3751], ["Ti", 0.7573, 0.9505, 0.29], ["O", 0.5237, 0.5709, 0.5107], ["O", 0.1253, 0.9944, 0.6358], ["O", 0.3998, 0.6399, 0.0684], ["Ti", 0.2586, 0.097, 0.9908], ["Si", 0.355, 0.3377, 0.0761], ["Ti", 0.3327, 0.997, 0.7136], ["Si", 0.7106, 0.1726, 0.9842], ["O", 0.2205, 0.8263, 0.0499], ["O", 0.9204, 0.2137, 0.4067], ["Ti", 0.4363, 0.3727, 0.7796], ["O", 0.4103, 0.0848, 0.9595], ["Ti", 0.7278, 0.6187, 0.9862], ["Ti", 0.2848, 0.7053, 0.9852], ["Ti", 0.1815, 0.3183, 0.8801], ["Si", 0.717, 0.1879, 0.2234], ["Si", 0.1992, 0.2245, 0.6226], ["O", 0.2615, 0.395, 0.3275], ["O", 0.0503, 0.9701, 0.0214], ["O", 0.0109, 0.7695, 0.0946], ["O", 0.2818, 0.2542, 0.0007], ["Si", 0.5005, 0.3333, 0.2668], ["O", 0.2614, 0.1434, 0.3472], ["O", 0.6599, 0.7376, 0.0465], ["Ti", 0.9514, 0.6499, 0.1626], ["Si", 0.0451, 0.9817, 0.5285], ["O", 0.7144, 0.0924, 0.315], ["O", 0.9036, 0.7003, 0.7138], ["O", 0.0074, 0.3687, 0.289], ["Si", 0.497, 0.1107, 0.8592], ["Si", 0.1477, 0.4981, 0.0453], ["O", 0.3088, 0.527, 0.487], ["Si", 0.9467, 0.1852, 0.5332], ["O", 0.6289, 0.1078, 0.9016], ["O", 0.4966, 0.4614, 0.2386], ["Si", 0.0985, 0.8675, 0.0989], ["O", 0.5601, 0.4341, 0.8395], ["O", 0.906, 0.5618, 0.3035], ["O", 0.2908, 0.124, 0.6456], ["O", 0.099, 0.8087, 0.7466], ["Ti", 0.8437, 0.6928, 0.38], ["Ti", 0.2669, 0.7332, 0.7009], ["O", 0.8409, 0.2425, 0.2118], ["O", 0.1139, 0.1669, 0.9304], ["O", 0.1816, 0.6029, 0.9739], ["O", 0.2675, 0.2986, 0.537], ["O", 0.0888, 0.0023, 0.4033], ["O", 0.4699, 0.3695, 0.0148], ["Ti", 0.8526, 0.4092, 0.5829], ["Si", 0.2513, 0.5203, 0.3679], ["O", 0.6828, 0.301, 0.9714], ["O", 0.0938, 0.4108, 0.9597], ["O", 0.2661, 0.4386, 0.0959], ["O", 0.1605, 0.2783, 0.7365], ["O", 0.8952, 0.9595, 0.2317], ["Ti", 0.1635, 0.0684, 0.2668], ["O", 0.3771, 0.6373, 0.6573], ["Si", 0.8036, 0.6141, 0.7235], ["Si", 0.5923, 0.4025, 0.9657], ["O", 0.4312, 0.4282, 0.6438], ["Si", 0.4095, 0.5409, 0.5753], ["O", 0.3143, 0.6048, 0.2877], ["Si", 0.6601, 0.578, 0.5233], ["O", 0.3107, 0.7353, 0.8453], ["O", 0.8456, 0.1479, 0.9628], ["O", 0.6987, 0.6345, 0.6357], ["O", 0.3004, 0.4027, 0.8477], ["Ti", 0.4441, 0.5993, 0.2055], ["O", 0.3178, 0.8655, 0.6539], ["O", 0.8276, 0.8562, 0.3923], ["Ti", 0.3116, 0.2749, 0.3991], ["O", 0.9291, 0.0559, 0.5478], ["O", 0.6505, 0.8829, 0.2093], ["O", 0.9282, 0.6639, 0.5021], ["O", 0.8683, 0.262, 0.6084], ["O", 0.2385, 0.9972, 0.8383], ["O", 0.6854, 0.1334, 0.1076], ["O", 0.6268, 0.2857, 0.2444], ["Si", 0.9985, 0.4773, 0.3626], ["O", 0.4647, 0.2961, 0.3887], ["O", 0.0162, 0.8556, 0.5152], ["Si", 0.6628, 0.7557, 0.1775], ["O", 0.5579, 0.6918, 0.2327], ["O", 0.0514, 0.1662, 0.2354], ["O", 0.7908, 0.7159, 0.2215], ["Ti", 0.9848, 0.0835, 0.9433], ["O", 0.9591, 0.438, 0.4831], ["O", 0.7469, 0.6232, 0.8421], ["Ti", 0.0121, 0.7271, 0.6109], ["O", 0.7183, 0.4555, 0.5219]]}, "run_times": ["r²SCAN and HSE06 on the channel's crystal in our DFT code (8 atoms): 85 s on 16 vCPUs (Intel Xeon).", "melt, quench and vibrations of the glass with PET-MAD, 6 runs (108 atoms): 1,523 to 1,794 s each on 4 vCPUs (AMD EPYC).", "r²SCAN relaxation of the glass in our DFT code, 6 runs (108 atoms): 120 to 545 s each on 16 vCPUs (AMD EPYC, Intel Xeon).", "levels of the glass in our DFT code, once with HSE06 and twice with dielectric-dependent PBE0, 6 runs (108 atoms): 301 to 599 s each on 16 vCPUs (AMD EPYC, Intel Xeon).", "melt and quench of the insulator on the channel with PET-MAD, 10 runs (238 atoms): 766 to 1,601 s each on 16 vCPUs (AMD EPYC, Intel Xeon).", "r²SCAN relaxation of the stack in our DFT code, 10 runs (238 atoms): 201 to 669 s each on 16 vCPUs (AMD EPYC, Intel Xeon)."]}